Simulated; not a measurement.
{"formula": "IrBe5", "space_group": "F-43m", "property": "relaxed structure and formation energy", "method": {"name": "r²SCAN", "program": "dft", "known_error": "On alloys and other crystals with few anions or none in our tests, it missed measured formation enthalpies by 0.05 eV per atom and volumes by 1.5% on average. Its competing phases and elements may have used any of our builds. Put on one zero, their energies agreed within 0.13 meV per atom in nine of ten, but about one magnetic run in fifty ended in another state."}, "notes": ["A learned potential took the relaxation's first steps, and DFT finished it. No distortion of lower symmetry was looked for, except any that an order of spins or orbitals brings, so the crystal may be unstable against one.", "The values with spin–orbit coupling rest on a further run, with no atom moved. All the others leave it out.", "The hull is built from a list of measured and predicted phases of these elements, in the same method. Most of those were relaxed by a learned potential and then loosely by DFT, which in a few left the potential's cell as it was.", "In our tests the cohesive energies of 22 transition metals missed by 0.4 eV per atom on average, and a compound carries its elements' errors in proportion.", "The states at the Fermi level are averaged over about 0.1 eV.", "A label such as Be1 counts that element's sites, in the structure's order.", "The formation energy is relative to fcc Ir and hcp Be.", "Our list of phases has no other structure of this formula, so none was compared."], "values": {"formation_energy_eV_per_atom": -0.433, "energy_above_hull_meV_per_atom": 0, "cohesive_energy_eV_per_atom": 4.79, "band_gap_eV": 0.0, "states_at_fermi_level_per_eV_per_atom": 0.3, "unenhanced_sommerfeld_coefficient_mJ_per_K2_per_mol_of_atoms": 0.71, "density_g_per_cm3": 7.55, "volume_Å3_per_atom": 8.7, "magnetic_order": "none", "formation_energy_with_spin_orbit_eV_per_atom": -0.429, "band_gap_with_spin_orbit_eV": 0.0, "states_at_fermi_level_with_spin_orbit_per_eV_per_atom": 0.31, "dimensions_of_bonding": 3, "is_polar": false, "nearest_neighbours_Å": {"Be–Be": 2.09, "Ir–Be": 2.46}, "neighbours": {"Ir": "16 Be (12 at 2.46 and 4 at 2.57 Å)", "Be1": "12 Be at 2.46 Å and 4 Ir at 2.57 Å", "Be2": "9 Be (3 at 2.09, 3 at 2.10 and 3 at 2.46 Å) and 3 Ir at 2.46 Å [icosahedron]"}, "lowest_mixture_of_other_formulas": [{"formula": "IrBe3", "space_group": "C2/m", "share_of_atoms": 0.667, "formation_energy_eV_per_atom": -0.536, "structure_is_from": "our own calculations"}, {"formula": "Be", "share_of_atoms": 0.333}], "energy_above_that_mixture_meV_per_atom": -76}, "measured": ["Measured on Be5Ir (phase not stated): band gap 0 eV (a metal, no gap)."], "structure": {"cell": {"a": 5.933}, "sites": [["Ir", "4a", 0, 0, 0], ["Be", "4c", 0.25, 0.25, 0.25], ["Be", "16e", 0.6252, 0.6252, 0.6252]], "relaxed_in": "r²SCAN", "before_relaxation": {"source": "a calculated one, made by putting other elements into a structure from the Materials Project or the Crystallography Open Database and relaxing it with the learned potential PET-OMat", "space_group": "F-43m", "cell": {"a": 5.944}, "sites": [["Ir", "4a", 0, 0, 0], ["Be", "4c", 0.25, 0.25, 0.25], ["Be", "16e", 0.625, 0.625, 0.625]]}}, "notes_on_the_results": {"notes": ["The relaxed crystal is itself among the listed phases, one built by analogy with a form of CoBe₅.", "No lower state came from starting with parallel or opposed spins."]}, "run_times": {"relaxation_and_ground_state": ["The learned potential PET-MAD, first guess at the structure, which DFT may not use (6 atoms): 11 s on 4 vCPUs (AMD EPYC).", "r²SCAN single point, 8 runs: from 3 s (6 atoms, 9×9×9 k-mesh, spin-polarised, light settings) to 6 s (12 atoms, 432 k-points, spin-polarised, light settings) on 4 vCPUs, summing to 41 s.", "r²SCAN relaxation (6 atoms, 9×9×9 k-mesh, 6 steps): 3 s on 4 vCPUs (AMD EPYC).", "r²SCAN single point with band energies (6 atoms, 1,024 k-points, bands at 145 k-points): 8 s on 4 vCPUs (Intel Xeon).", "r²SCAN single point with density of states (6 atoms, 7×7×7 k-mesh, 14×14×14 k-mesh for the density of states): 4 s on 4 vCPUs (AMD EPYC).", "r²SCAN+SOC single point with density of states (6 atoms, 7×7×7 k-mesh, 14×14×14 k-mesh for the density of states): 6 s on 16 vCPUs (Intel Xeon).", "Together these used 6.1 vCPU-minutes."]}}